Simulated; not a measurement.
{"formula": "Cr4Al13Si4", "space_group": "F-43m", "property": "surface energy and work function", "of": {"face": "(1 1 0)", "termination": "half a plane of Si, with CrAl4 at 0.42 Å beneath it as cut"}, "method": {"name": "r²SCAN on a slab", "program": "dft"}, "notes": ["Those differ slightly, which adds to the error of any difference between the runs, and can by itself fail a check.", "The cut leaves half of one plane on each side, and a face that ends in a whole plane can have very different values.", "The cut breaks 19.3 Al–Si (2.39 to 2.78 Å), 16.9 Cr–Al (2.45 to 2.74 Å) and 14.4 Al–Al (2.86 Å) bonds per nm², for the two new faces together.", "The slab is bare and stoichiometric. A learned potential (PET-OMat) chose its cut and starting positions, from which r²SCAN relaxed it.", "The remaining notes are on the crystal's structure and ground state.", "r²SCAN puts the magnetic metals Cr, Fe and Co too low in energy beside many of their compounds, so one that has been made can seem unstable, most of all where that element is among its competing phases.", "r²SCAN can give a metal moments that are too large, or that the real one lacks, and can choose the wrong order."], "caution": "Some of these results are doubtful; see the notes after them.", "structure": {"cell": {"a": 10.839}, "sites": [["Cr", "16e", 0.342, 0.342, 0.342], ["Al", "4a", 0, 0, 0], ["Al", "24f", 0.3095, 0, 0], ["Al", "24g", 0.5584, 0.25, 0.25], ["Si", "16e", 0.1275, 0.1275, 0.1275]], "relaxed_in": "r²SCAN", "starting_structure": "a calculated one from the Materials Project", "slab": {"atoms": 63, "thickness_A": 11.5, "surface_cell": {"a": 7.66, "b": 10.84, "gamma": 90.0}}}, "values": {"surface_energy_J_per_m2": null, "work_function_eV": null}, "ground_state": {"method": "r²SCAN", "program": "dft", "energy_above_hull_meV_per_atom": 29, "magnetic_order": "ferromagnetic"}, "notes_on_the_results": {"notes": ["The slab, or the cell that it's set against, may not have kept the crystal's state of spins and orbitals. So its figures are unreliable, and none is given as a value."], "on_the_method": {"known_error": "None applies, since it gives no value."}}, "run_times": {"this_property": ["The learned potential PET-OMat, first guess at the structure, which DFT may not use (21 atoms): 7 s on 4 vCPUs (Intel Xeon).", "The learned potential PET-OMat, screening and relaxations of candidate slabs, 4 runs: from 51 s (at most 96 atoms, 1 face) to 4.0 min (at most 96 atoms, 4 faces) on 16 vCPUs (AMD EPYC), summing to 9.6 min.", "r²SCAN relaxation in a fixed cell, 4 runs (spin-polarised, cell with vacuum): from 7.9 min (42 atoms, 25 k-points, 5 steps) to 40 min (63 atoms, 20 k-points, 7 steps) on 16 vCPUs (AMD EPYC), summing to 82 min.", "r²SCAN relaxation in a fixed cell, 2 runs (spin-polarised, cell with vacuum): 31 min (63 atoms, 20 k-points, 4 steps) and 2.0 h (84 atoms, 15 k-points, 7 steps) on 32 vCPUs (AMD EPYC).", "r²SCAN single point, 9 runs (spin-polarised): from 76 s (21 atoms, 704 k-points) to 7.6 min (84 atoms, 40 k-points, cell with vacuum) on 16 vCPUs (AMD EPYC), summing to 26 min.", "r²SCAN relaxation in a fixed cell, with its SCF unconverged, 2 runs (spin-polarised, cell with vacuum): 28 min (63 atoms, 20 k-points) and 46 min (84 atoms, 15 k-points) on 16 vCPUs (AMD EPYC).", "r²SCAN single point (42 atoms, 440 k-points, spin-polarised): 63 min on 16 vCPUs (AMD EPYC).", "Together these used 150 vCPU-hours.", "These runs were for 6 cuts of its faces together."]}}